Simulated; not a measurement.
{"formula": "C8H8BrNO", "space_group": "P-1", "property": "Bader charges", "method": {"name": "r²SCAN+rVV10, with Bader's analysis of the density", "program": "our DFT code", "known_error": "In our tests on over 100 crystals, our DFT code's and VASP's mean charges of an element differed by 0.01 e in the median, and by about 0.3 e at most, in perchlorates, where our DFT code's match a calculation with all the electrons."}, "notes": ["Sites are numbered by element in the order of the structure's list, and are given only where an element's atoms differ by 0.05 e or more.", "A Bader charge is not an oxidation state: in a salt it's usually smaller, and in an alloy it also counts how the atoms share the space.", "Our own script averages the atoms' charges, and gives any maximum of the density on a bond between two like atoms of a non-metal or metalloid to those atoms.", "The remaining notes are on the crystal's structure and ground state.", "In a crystal of molecules, the gap in r²SCAN+rVV10 was typically 35 to 45% narrower than by G₀W₀ in our tests."], "structure": {"cell": {"a": 9.109, "b": 9.099, "c": 10.891, "alpha": 100.34, "beta": 102.58, "gamma": 110.54}, "sites": [["C", "2i", 0.0209, 0.1633, 0.3447], ["C", "2i", 0.0329, 0.2006, 0.1243], ["C", "2i", 0.0976, 0.1837, 0.4751], ["C", "2i", 0.113, 0.2139, 0.2609], ["C", "2i", 0.1198, 0.31, 0.0521], ["C", "2i", 0.1875, 0.6071, 0.4977], ["C", "2i", 0.2333, 0.6047, 0.6274], ["C", "2i", 0.2474, 0.7544, 0.4678], ["C", "2i", 0.2685, 0.2529, 0.522], ["C", "2i", 0.2849, 0.2808, 0.3109], ["C", "2i", 0.2954, 0.6193, 0.9177], ["C", "2i", 0.3434, 0.7463, 0.7265], ["C", "2i", 0.3538, 0.8979, 0.5647], ["C", "2i", 0.3633, 0.2992, 0.4407], ["C", "2i", 0.4031, 0.893, 0.693], ["C", "2i", 0.3987, 0.7405, 0.8623], ["H", "2i", 0.0255, 0.1491, 0.5403], ["H", "2i", 0.0415, 0.3671, 0.0097], ["H", "2i", 0.1122, 0.8876, 0.6912], ["H", "2i", 0.1054, 0.4954, 0.4218], ["H", "2i", 0.1397, 0.2391, 0.9699], ["H", "2i", 0.173, 0.5449, 0.8492], ["H", "2i", 0.1846, 0.4897, 0.6506], ["H", "2i", 0.2367, 0.4055, 0.1156], ["H", "2i", 0.2898, 0.9991, 0.0858], ["H", "2i", 0.284, 0.6843, 1.0074], ["H", "2i", 0.2935, 0.0745, 0.9099], ["H", "2i", 0.3546, 0.5391, 0.9447], ["H", "2i", 0.3599, 0.3181, 0.2483], ["H", "2i", 0.3961, 1.0127, 0.5406], ["H", "2i", 0.4839, 1.0056, 0.7686], ["H", "2i", 0.4963, 0.3511, 0.4779], ["O", "2i", 0.1784, 0.9086, 0.0588], ["O", "2i", 0.406, 0.162, 0.9431], ["N", "2i", 0.1156, 0.9079, 0.9305], ["N", "2i", 0.4554, 0.1538, 0.0704], ["Br", "2i", 0.18, 0.7649, 0.293], ["Br", "2i", 0.3729, 0.2889, 0.7026]], "relaxed_in": "r²SCAN+rVV10", "starting_structure": "a measured one from the Crystallography Open Database"}, "values": {"mean_charges_e": {"C": 0.06, "H": 0.14, "O": -0.78, "N": -0.69, "Br": -0.08}, "charges_of_unlike_sites_e": {"C1": -0.03, "C2": 0.67, "C3": 0.0, "C4": 0.0, "C5": -0.02, "C6": 0.01, "C7": -0.04, "C8": -0.13, "C9": -0.13, "C10": -0.03, "C11": -0.02, "C12": -0.01, "C13": 0.0, "C14": 0.01, "C15": -0.03, "C16": 0.67, "H1": 0.08, "H2": 0.05, "H3": 0.08, "H4": 0.08, "H5": 0.06, "H6": 0.04, "H7": 0.07, "H8": 0.03, "H9": 0.62, "H10": 0.07, "H11": 0.62, "H12": 0.05, "H13": 0.07, "H14": 0.08, "H15": 0.09, "H16": 0.08}, "mean_basin_volumes_Å3": {"C": 10.3, "H": 5.9, "O": 15.5, "N": 13.3, "Br": 38.1}}, "ground_state": {"method": "r²SCAN+rVV10", "program": "our DFT code", "energy_above_hull_meV_per_atom": 333, "magnetic_order": "none"}, "run_times": {"this_property": ["Our DFT code, r²SCAN+rVV10 single point with Bader charges (76 atoms, 48 k-points): 60 s on 16 vCPUs (Intel Xeon)."]}}